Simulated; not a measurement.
{"subject": "AlP with S on 6.25% of the P sites (1.5×10²¹ cm⁻³)", "series": ["Dopants on 6.25% of the P sites of AlP (1.5×10²¹ cm⁻³)", "S on P in AlP"], "host": {"name": "AlP", "space_group": "F-43m", "conventional_vectors_ang": {"a": [5.478, 0.0, 0.0], "b": [0.0, 5.478, 0.0], "c": [0.0, 0.0, 5.478]}, "about": "Its lattice was relaxed beforehand in our DFT code, with r²SCAN.", "conduction_edge_at": "X", "valence_edge_at": "Γ"}, "cell": {"about": "One neutral dopant in a periodic cell with the undoped lattice, so the dopants form an ordered array, all of them substitutional, with no pairs, clusters or compensating defects. It doesn't show whether so much can be dissolved, or how much of it would be active in a real sample. In particular, one neutral dopant can't form a negative DX centre by taking another's electron.", "formula": "Al16P15S", "nearest_dopants_apart_ang": 9.5, "vectors_ang": [[-5.478, 5.478, 5.478], [5.478, -5.478, 5.478], [5.478, 5.478, -5.478]]}, "structure": {"method": "r²SCAN in VASP 6.6.1 (our patched build), on a k-mesh of 3×3×3, through Γ, with our own optimiser. PBEsol first relaxed 6 starts with no symmetry in a cell of 64 atoms: the dopant on its site, with its neighbours moved out or in, with a bond broken in either of two ways, and shaken. r²SCAN then relaxed the lowest few there, each with the symmetry that it nearly had, and the best once more with no symmetry and a bond stretched. The lowest, and up to three others that might be lower at this concentration, were then relaxed in this cell. A form with less symmetry is taken only if it's lower by about 0.03 eV. In r²SCAN, a dopant whose valence differs from the replaced atom's began with a moment, and unless one is given lost it, or was lower without it. A hybrid's own relaxation, which wasn't run, might trap a carrier that this leaves free. On a k-mesh of 6×6×6, shifted off Γ, the best form's forces were large, so it was relaxed again there.", "site": "P site, beside 4 Al", "point_group": "-43m", "keeps_the_site's_symmetry": true, "dopant's_move_ang": 0.0, "bonds_ang": ["Al 2.440", "Al 2.440", "Al 2.440", "Al 2.440"], "the_replaced_atom's_bonds_ang": ["Al 2.372", "Al 2.372", "Al 2.372", "Al 2.372"], "atoms_near_the_dopant_ang": ["S 0.000 0.000 0.000", "Al -1.409 1.409 1.409", "Al -1.409 -1.409 -1.409", "Al 1.409 -1.409 1.409", "Al 1.409 1.409 -1.409", "P -0.010 -2.734 2.734", "P -0.010 2.734 -2.734", "P -2.734 -0.010 2.734", "P 2.734 2.734 0.010", "P 2.734 0.010 2.734", "P -2.734 2.734 -0.010", "P 0.010 2.734 2.734", "P 0.010 -2.734 -2.734", "P 2.734 -0.010 -2.734", "P 2.734 -2.734 -0.010", "P -2.734 0.010 -2.734", "P -2.734 -2.734 0.010"]}, "lattice_strain": {"method": "r²SCAN in VASP 6.6.1 (our patched build): the doped cell's stress, less the undoped cell's and corrected for the plane waves' cutoff and the forces left on its atoms, over the host's stiffness. This is the strain that would free the cell, to first order, averaged over the dopant's orientations. It includes the free carriers' own effect. The bands below are at the undoped lattice, and the gap's further change is the undoped host's under this strain, in r²SCAN.", "known_error": "Against measured lattices, for 17 dopants in Si, Ge, diamond, GaAs, GaSb and two oxides, the median error in the strain over the dopants' density was 0.25 Å³, or 9%, with every sign right, which passed our check. In those oxides, Nb's in SrTiO₃ was 1% too large, and Sn's in In₂O₃ 37% too small. It has no layered host.", "mean_linear_strain_percent": -0.198, "linear_strain_over_the_dopants'_density_ang3": -1.3, "gap's_further_change_eV": -0.011}, "bands": {"method": "Each method is a self-consistent run in VASP 6.6.1 (our patched build) on the structure above, with a Gaussian smearing of 0.08 eV and no spin–orbit coupling. Our own script unfolds its orbitals by projecting them on the host's Bloch states. A doped cell's band edge is where most of the weight of the host's edge state has gone, so the dopant's own states may lie in the gap beyond it. Where the dopant splits degenerate states, an edge or valley is the mean of those that fold onto one k-point of the cell. Changes are from the same cell with no dopant, and an edge's own shift is against the mean potential at the cores of the host's atoms beyond the dopant's neighbours. A share on an atom is that of the weight within all the atoms' spheres. Carriers count as free where over half of their orbital (or 35%, if that gives a whole number of them) lies on the host's few states nearest the edge, or nearly all on its nearest dozen, and the edge itself holds some. Two filled orbitals that share one such state evenly count as one. The plane waves reach 330 eV, with the PAW files Al_GW, P_GW and S_GW. The undoped host's Fermi surface for that many carriers comes from fine k-meshes of its primitive cell, in the same method, at 0 K, and gives the rigid bands' values. The unfolded band's shift and slope at 2 pairs of k-points then give the values with the dopant, and those with the same carriers in a uniform background in its place. Those points lie away from the array's Bragg planes, on HSE06's surface for the nearest of 0.5, 1, 2 or 3 carriers in the cell. An ordered array also slows an orbital just by mixing in the host's states that it folds nearby, as a random alloy wouldn't. So the slope is divided by that which the same mixture of up to 14 of the nearest would have in the rigid bands. The Fermi level and the edges keep the array's repulsion between those states, except among nearly level ones, whose mean is taken. The optical mass is ne²/ε₀ωp², with ωp unscreened, so a measured plasma edge lies lower by about √ε∞. It has no enhancement by phonons. None of these functionals has the carriers' dynamical screening, which narrows a real doped crystal's gap, and only the hybrid has part of their exchange. The array folds host states near the conduction edge onto each other, and the dopant's self-consistent potential mixes them. The scattering potential is the root-mean-square matrix element between those that first become nearly level, about 0.00 eV from the edge and 1.15 Å⁻¹ apart, times the cell's volume. Where a second band is nearly level at the same wavevector, the mean includes the element with it too, which may be zero by symmetry. In the Born approximation the rate of scattering between them goes as its square. It isn't a mobility, and says nothing of scattering between other states. It's left out where the dopant mixes them strongly with further levels.", "known_error": "The masses missed our check against measured plasma energies: for 10 pairs of host and dopant, HSE06's median error was 32%, and the meta-GGAs' 19 to 34%. In HSE06, Mo in In₂O₃ got no mass, and counts as a miss. P in Ge was within 1%, Sn in In₂O₃ about 10% too light, C in GaAs 45% too heavy, and Nb in SrTiO₃ 65% too light. Two labs' masses for Al in ZnO themselves differ by a factor of 1.8. The rise of the absorption edge, or of the Fermi level over the valence edge, missed our check: for 10 donors in oxides and GaN, HSE06's was always above the measured one, by a median of 0.24 eV, or 82%, and the meta-GGAs' by 0.23 to 0.29 eV. It had the right order in 39 of the 41 pairs of one lab's samples that differ by over 0.05 eV. The gap's narrowing by carriers missed our check: for Si in β-Ga₂O₃ and Zn in GaAs, HSE06 gave only about 12% of that inferred from measurements, and the meta-GGAs about 5%. In our tests on F in ZnO and Al in Si, a cutoff of 620 eV with finer grids moved the meta-GGAs' change of gap, Fermi level and mass by at most 1%. For Al in 54 atoms of Si, a finer k-mesh moved HSE06's by 3%, 1% and under 1%. The array's shape matters. For 147 dopants in two shapes of cell, scaled to one concentration, r²SCAN's change of gap differed by a median of 0.012 eV (28% of it), and for one in ten by over 0.04 eV, or more than its own size. Between two shapes of cell, for 120 donors and acceptors in r²SCAN, the dopant's effect on the Fermi level differed by a median of 0.006 eV (2% of its depth), and for one in ten by over 0.04 eV (9%). Its effect on the mass differed by under 4% of the mass for nine in ten.", "HSE06, a screened hybrid": {"k_mesh": "2×2×2, shifted off Γ", "spin": "It was run without spin.", "outcome": "Each dopant gives 1 free electron to the host's conduction band, or 1.5×10²¹ cm⁻³.", "undoped_gap_eV": 2.284, "gap_change_eV": 0.004, "conduction_edge": {"shift_eV": -0.11, "weight_kept_percent": 99, "on_the_dopant_percent": 3.7, "split_between": [{"shift_eV": -0.261, "weight_percent": 33}, {"shift_eV": -0.036, "weight_percent": 67}]}, "valence_edge": {"shift_eV": -0.114, "weight_kept_percent": 95, "on_the_dopant_percent": 1.7}, "free_electrons": {"with_the_dopant": {"fermi_level_above_the_conduction_edge_eV": 0.53, "fermi_level_above_the_valence_edge_eV": 2.819, "optical_mass_in_electron_masses": 0.432, "unscreened_plasma_energy_eV": 2.2}, "undoped_in_a_uniform_background": {"gap_change_eV": -0.074, "fermi_level_above_the_conduction_edge_eV": 0.548, "optical_mass_in_electron_masses": 0.432, "unscreened_plasma_energy_eV": 2.2}, "undoped_with_rigid_bands": {"fermi_level_above_the_conduction_edge_eV": 0.534, "optical_mass_in_electron_masses": 0.443, "unscreened_plasma_energy_eV": 2.18, "states_at_the_fermi_level_per_eV_cm3": 5.2e+21}}, "band_at_the_fermi_surface": {"slope_over_the_undoped_band's": 1.03, "at_each_pair_of_k_points": [1.04, 1.01], "with_only_the_seven_nearest_put_down_to_the_array": 1.02, "with_the_array's_own_slowing": 1.01, "weight_kept_percent": 95, "on_the_dopant_percent": 4.2, "mostly_in_its_shell": "s", "on_the_replaced_atom_when_undoped_percent": 2.6}, "scattering_potential_for_electrons_eV_ang3": 49.0}, "r²SCAN, a meta-GGA": {"k_mesh": "6×6×6, shifted off Γ", "spin": "It was run without spin.", "outcome": "Each dopant gives 1 free electron to the host's conduction band, or 1.5×10²¹ cm⁻³.", "undoped_gap_eV": 1.933, "gap_change_eV": 0.047, "conduction_edge": {"shift_eV": -0.063, "weight_kept_percent": 99, "on_the_dopant_percent": 3.7, "split_between": [{"shift_eV": -0.193, "weight_percent": 33}, {"shift_eV": 0.0, "weight_percent": 67}]}, "valence_edge": {"shift_eV": -0.11, "weight_kept_percent": 95, "on_the_dopant_percent": 1.7}, "free_electrons": {"with_the_dopant": {"fermi_level_above_the_conduction_edge_eV": 0.507, "fermi_level_above_the_valence_edge_eV": 2.487, "optical_mass_in_electron_masses": 0.454, "unscreened_plasma_energy_eV": 2.15}, "undoped_in_a_uniform_background": {"gap_change_eV": -0.021, "fermi_level_above_the_conduction_edge_eV": 0.521, "optical_mass_in_electron_masses": 0.454, "unscreened_plasma_energy_eV": 2.15}, "undoped_with_rigid_bands": {"fermi_level_above_the_conduction_edge_eV": 0.517, "optical_mass_in_electron_masses": 0.457, "unscreened_plasma_energy_eV": 2.14, "states_at_the_fermi_level_per_eV_cm3": 5.4e+21}, "rigid_bands'_change_with_spin_orbit_coupling": {"fermi_level's_depth_eV": 0.0, "optical_mass_percent": 0}}, "band_at_the_fermi_surface": {"slope_over_the_undoped_band's": 1.01, "at_each_pair_of_k_points": [1.02, 1.0], "with_only_the_seven_nearest_put_down_to_the_array": 1.0, "with_the_array's_own_slowing": 0.99, "weight_kept_percent": 95, "on_the_dopant_percent": 4.1, "mostly_in_its_shell": "s", "on_the_replaced_atom_when_undoped_percent": 2.7}, "scattering_potential_for_electrons_eV_ang3": 42.0}, "TASK, a meta-GGA made for band gaps": {"k_mesh": "6×6×6, shifted off Γ", "spin": "It was run without spin.", "outcome": "Each dopant gives 1 free electron to the host's conduction band, or 1.5×10²¹ cm⁻³.", "undoped_gap_eV": 2.491, "gap_change_eV": -0.007, "conduction_edge": {"shift_eV": -0.122, "weight_kept_percent": 99, "on_the_dopant_percent": 3.7, "split_between": [{"shift_eV": -0.274, "weight_percent": 33}, {"shift_eV": -0.047, "weight_percent": 67}]}, "valence_edge": {"shift_eV": -0.115, "weight_kept_percent": 95, "on_the_dopant_percent": 1.5}, "free_electrons": {"with_the_dopant": {"fermi_level_above_the_conduction_edge_eV": 0.549, "fermi_level_above_the_valence_edge_eV": 3.034, "optical_mass_in_electron_masses": 0.424, "unscreened_plasma_energy_eV": 2.22}, "undoped_in_a_uniform_background": {"gap_change_eV": -0.093, "fermi_level_above_the_conduction_edge_eV": 0.567, "optical_mass_in_electron_masses": 0.426, "unscreened_plasma_energy_eV": 2.22}, "undoped_with_rigid_bands": {"fermi_level_above_the_conduction_edge_eV": 0.55, "optical_mass_in_electron_masses": 0.438, "unscreened_plasma_energy_eV": 2.19, "states_at_the_fermi_level_per_eV_cm3": 5.1e+21}}, "band_at_the_fermi_surface": {"slope_over_the_undoped_band's": 1.03, "at_each_pair_of_k_points": [1.05, 1.02], "with_only_the_seven_nearest_put_down_to_the_array": 1.03, "with_the_array's_own_slowing": 1.02, "weight_kept_percent": 94, "on_the_dopant_percent": 4.1, "mostly_in_its_shell": "s", "on_the_replaced_atom_when_undoped_percent": 2.9}, "scattering_potential_for_electrons_eV_ang3": 49.0}, "LAK, a meta-GGA made for gaps and bonding": {"k_mesh": "6×6×6, shifted off Γ", "spin": "It was run without spin.", "outcome": "Each dopant gives 1 free electron to the host's conduction band, or 1.5×10²¹ cm⁻³.", "undoped_gap_eV": 2.399, "gap_change_eV": 0.05, "conduction_edge": {"shift_eV": -0.062, "weight_kept_percent": 99, "on_the_dopant_percent": 3.7, "split_between": [{"shift_eV": -0.195, "weight_percent": 32}, {"shift_eV": 0.003, "weight_percent": 67}]}, "valence_edge": {"shift_eV": -0.112, "weight_kept_percent": 95, "on_the_dopant_percent": 1.6}, "free_electrons": {"with_the_dopant": {"fermi_level_above_the_conduction_edge_eV": 0.465, "fermi_level_above_the_valence_edge_eV": 2.914, "optical_mass_in_electron_masses": 0.48, "unscreened_plasma_energy_eV": 2.09}, "undoped_in_a_uniform_background": {"gap_change_eV": -0.013, "fermi_level_above_the_conduction_edge_eV": 0.479, "optical_mass_in_electron_masses": 0.482, "unscreened_plasma_energy_eV": 2.09}, "undoped_with_rigid_bands": {"fermi_level_above_the_conduction_edge_eV": 0.477, "optical_mass_in_electron_masses": 0.483, "unscreened_plasma_energy_eV": 2.08, "states_at_the_fermi_level_per_eV_cm3": 5.8e+21}}, "band_at_the_fermi_surface": {"slope_over_the_undoped_band's": 1.01, "at_each_pair_of_k_points": [1.02, 1.0], "with_only_the_seven_nearest_put_down_to_the_array": 1.0, "with_the_array's_own_slowing": 0.99, "weight_kept_percent": 95, "on_the_dopant_percent": 4.1, "mostly_in_its_shell": "s", "on_the_replaced_atom_when_undoped_percent": 2.6}, "scattering_potential_for_electrons_eV_ang3": 43.0}, "agreement": "The methods agree on the number of free carriers. At the undoped lattice the gap changes by no more than 0.01 eV in HSE06 and TASK, and widens in r²SCAN and LAK. Against the rigid bands', the optical mass changes by no more than 8% in HSE06, r²SCAN, TASK and LAK."}, "run_times": ["PBEsol relaxation of a doped cell in VASP, 6 runs (64 atoms): 223 to 341 s each on 8 vCPUs (AMD EPYC, Intel Xeon).", "r²SCAN relaxation of a doped cell in VASP (64 atoms): 384 s on 16 vCPUs (Intel Xeon).", "r²SCAN relaxation of a doped cell in VASP (64 atoms): 911 s on 32 vCPUs (Intel Xeon).", "r²SCAN relaxation of a doped cell in VASP, 2 runs (32 atoms): 160 to 317 s each on 8 vCPUs (AMD EPYC, Intel Xeon).", "r²SCAN bands of the doped cell in VASP, 2 runs (32 atoms): 352 to 366 s each on 8 vCPUs (AMD EPYC).", "r²SCAN stress of the doped cell in VASP, 2 runs (32 atoms): 374 to 450 s each on 8 vCPUs (AMD EPYC, Intel Xeon).", "r²SCAN stress of the undoped cell in VASP (32 atoms): 349 s on 8 vCPUs (AMD EPYC).", "r²SCAN bands of the undoped cell in VASP (32 atoms): 328 s on 8 vCPUs (AMD EPYC).", "r²SCAN bands of the undoped cell with carriers in a uniform background in VASP (32 atoms): 290 s on 8 vCPUs (AMD EPYC).", "TASK bands of the doped cell in VASP (32 atoms): 268 s on 8 vCPUs (Intel Xeon).", "TASK bands of the undoped cell in VASP (32 atoms): 329 s on 8 vCPUs (AMD EPYC).", "TASK bands of the undoped cell with carriers in a uniform background in VASP (32 atoms): 254 s on 8 vCPUs (AMD EPYC).", "LAK bands of the doped cell in VASP (32 atoms): 371 s on 8 vCPUs (AMD EPYC).", "LAK bands of the undoped cell in VASP (32 atoms): 335 s on 8 vCPUs (AMD EPYC).", "LAK bands of the undoped cell with carriers in a uniform background in VASP (32 atoms): 337 s on 8 vCPUs (AMD EPYC).", "HSE06 bands of the doped cell in VASP (32 atoms): 346 s on 16 vCPUs (Intel Xeon).", "HSE06 bands of the undoped cell in VASP (32 atoms): 320 s on 16 vCPUs (AMD EPYC).", "HSE06 bands of the undoped cell with carriers in a uniform background in VASP (32 atoms): 334 s on 16 vCPUs (Intel Xeon)."]}